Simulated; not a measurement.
{"formula": "CaSn", "space_group": "Cmcm", "property": "electric field gradients and quadrupole couplings", "method": {"name": "r²SCAN", "program": "dft", "known_error": "In our tests on 74 crystals, 83 quadrupole couplings of various elements lay typically 10% from the measured ones, and within 25% four times in five, though small ones can be far off."}, "notes": ["The gradients are for atoms at rest. Vzz is the tensor's principal value of largest size. A coupling is the size of eQVzz/h, for the isotope's tabulated quadrupole moment Q (Stone, IAEA, INDC(NDS)-0833, 2021).", "Spin–orbit coupling is left out, which can move the gradients at and beside Sn. In our tests it moved some heavy elements' by next to nothing, and Bi's in Bi₂Se₃ by over half."], "caution": "Some of these results are doubtful; see the notes after them.", "values": {"sites": {"Ca": {"Vzz_1e21_V_per_m2": -0.66, "asymmetry": 0.22, "Vzz_axis": "along c", "isotope": "43Ca", "quadrupole_coupling_size_MHz": 0.653, "highest_NQR_line_MHz": 0.139}, "Sn": {"Vzz_1e21_V_per_m2": -17.9, "asymmetry": 0.42}}}, "structure": {"cell": {"a": 4.818, "b": 11.521, "c": 4.37}, "sites": [["Ca", "4c", 0, 0.1335, 0.25], ["Sn", "4c", 0, 0.4155, 0.25]], "relaxed_in": "r²SCAN", "starting_structure": "a calculated one from the Materials Project"}, "ground_state": {"method": "r²SCAN", "program": "dft", "energy_above_hull_meV_per_atom": 0, "magnetic_order": "none"}, "notes_on_the_results": {"notes": ["At Sn, a coarser mesh of k-points may change the gradient by up to a quarter, or by 0.04 × 10²¹ V/m² where it is small."]}, "run_times": {"this_property": ["r²SCAN single point with electric field gradients, 2 runs (4 atoms): 5 s (3,234 k-points) and 10 s (8,640 k-points) on 16 vCPUs (AMD EPYC)."]}}